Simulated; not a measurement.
{"formula": "GdScCCl2", "space_group": "P3m1", "property": "refractive index and optical absorption", "method": {"name": "r²SCAN+rVV10 by independent particles, moved to HSE06's gap, without excitons, local fields, phonons or spin–orbit coupling", "program": "dft", "known_error": "We have no test on magnets, and in our tests on 54 other crystals with direct gaps over 1.2 eV, it missed the refractive index measured below the gap by 3% on average."}, "notes": ["In a magnet one shift for all transitions is crude, and those within an ion's own shell, which colour many such crystals, are missing. Local fields would lower the index and the absorption most for light polarised perpendicular to its layers. In our tests on four layered semiconductors, that index less the one within the layers was 0.2 to 0.6 too high, so a large birefringence may be half the real one, and a small one many times too small or of the wrong sign. r²SCAN+rVV10 misplaces the f levels of Gd, so the transitions from or to them are unreliable.", "The onsets share the error of HSE06's gap. In our tests on 150 semiconductors to which it gave 1 to 4 eV, HSE06 missed the measured gap by 0.3 eV on average, and was up to about 1 eV too narrow in ionic ones.", "The remaining notes are on the crystal's structure and ground state.", "r²SCAN+rVV10 can choose the wrong magnetic order, or give one to a crystal that really has none."], "caution": "The crystal's structure or ground state is in some doubt; see the notes after the results.", "structure": {"cell": {"a": 3.587, "c": 9.064}, "sites": [["Gd", "1a", 0, 0, 0], ["Sc", "1b", "1/3", "2/3", 0.2874], ["C", "1c", "2/3", "1/3", 0.1521], ["Cl", "1a", 0, 0, 0.463], ["Cl", "1b", "1/3", "2/3", 0.7979]], "relaxed_in": "r²SCAN+rVV10", "starting_structure": "a calculated one from the Open Quantum Materials Database"}, "values": {"refractive_index_at_long_wavelengths": 2.63, "electronic_permittivity": 6.9, "refractive_index_at_589_nm": 2.88, "refractive_index_at_589_nm_by_polarisation": {"across c": 3.01, "along c": 2.72}, "birefringence_at_long_wavelengths": 0.345, "birefringence_at_589_nm": 0.293, "abbe_number": null, "onset_of_direct_absorption_at_1_per_μm_eV": 1.56, "onset_above_band_gap_eV": 0.2, "onset_of_direct_absorption_at_10_per_μm_eV": 1.64, "direct_absorption_at_589_nm_per_μm": 20, "efficiency_of_an_ideal_solar_cell_0.5_μm_thick_by_direct_absorption_percent": 26.2}, "ground_state": {"method": "r²SCAN+rVV10", "program": "dft", "energy_above_hull_meV_per_atom": 46, "magnetic_order": "ferromagnetic", "kind_of_order_is_decided_in_this_method": false}, "notes_on_the_results": {"notes": ["Every transition is moved up by 0.54 eV, which makes the least direct gap 1.56 eV, as in HSE06. The band gap in HSE06 is 1.36 eV, and without phonons nothing is absorbed between the two.", "The transition across r²SCAN+rVV10's least direct gap, at M, is allowed: its Kane energy 2|p|²/m is 1.06 eV, as a mean over polarisations (1.6 across c and 0.00 along c).", "Some polarisation reaches 1 per μm at 1.56 eV, and at 1.90 eV all of them do, a spread of 0.34 eV. By axis, it is first reached at 1.56 eV across c and 1.90 eV along c.", "Up to 9 eV, the mean ε₂, smoothed by 0.1 eV, has 5 peaks, of which the lowest in energy and the most prominent are 5.0 at 2.2 eV, 4.6 at 3.2 eV, 6.1 at 5.4 eV and 5.8 at 5.9 eV.", "Light of 589 nm lies above the direct gap, so the index there is the real part of a complex one, which we haven't tested and which can change fast with the wavelength. The mean index doesn't rise from 656 nm to 486, where it is 2.93 and 2.46, so it has no Abbe number.", "Sunlight (AM1.5G) offers 34.3 mA/cm² above the band gap of 1.36 eV, of which a film 500 nm thick on a mirror, with no reflection at its front, absorbs 26.8 by direct transitions. With only the radiative loss of a perfect absorber with that gap, a film's efficiency would be 26.2%.", "The remaining notes are on the crystal's structure and ground state.", "The magnetic order is undecided, since the lowest states are too close to rank with confidence.", "The gap depends on the order: in r²SCAN+rVV10 and on the same k-points, another state, with opposed spins and no net moment, has a gap that is 0.05 eV wider.", "At its size, the gap in r²SCAN+rVV10 is typically 20 to 40% too narrow, by our tests, and can be under half the real one."]}, "run_times": {"this_property": ["HSE06 single point with band energies (5 atoms, 72 k-points, bands at 1 k-point, spin-polarised): 13 s on 16 vCPUs (Intel Xeon).", "r²SCAN+rVV10 single point with independent-particle optics (5 atoms, 576 k-points, 65 bands, k·p interpolation between the k-points, spin-polarised): 1.8 min on 4 vCPUs (Intel Xeon).", "r²SCAN+rVV10 single point with independent-particle optics (5 atoms, 576 k-points, 1 k-point for the optics, 25 empty bands, spin-polarised): 3.2 min on 4 vCPUs (Intel Xeon).", "Together these used 23 vCPU-minutes."]}}